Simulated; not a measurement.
{"formula": "Zr3Ni4Bi4", "space_group": "I-42m", "property": "Raman spectrum", "method": {"name": "harmonic modes at Γ, from force constants, Born charges and Raman tensors by perturbation theory in r²SCAN, with Placzek's formula for a powder's areas at 532 nm and 300 K, off resonance", "program": "The DFT code, with our own scripts for the modes, their symmetries and their areas", "known_error": "In our tests on 40 insulators, half of 110 measured Raman lines were met within 1.4%, and nine in ten within 7%; the line of largest area was the one that is measured strongest in 8 of 10 crystals (whose spectra we took from memory), and no efficiency was set against a measured one."}, "notes": ["Strongest means of largest area. Widths aren't calculated, and a narrow line may stand taller.", "Only a few kinds of bond are examined in naming a mode's motion, so it may also stretch others.", "The vibrations are calculated without spin–orbit coupling, which can shift them with such heavy atoms.", "Stability away from Γ wasn't calculated."], "caution": "Some of these results are doubtful; see the notes after them.", "structure": {"cell": {"a": 6.205, "c": 12.228}, "sites": [["Zr", "2a", 0, 0, 0], ["Zr", "4d", 0, 0.5, 0.25], ["Ni", "8i", 0.2345, 0.2345, 0.1301], ["Bi", "4c", 0, 0.5, 0], ["Bi", "4e", 0, 0, 0.2682]], "relaxed_in": "r²SCAN", "starting_structure": "a calculated one from the Open Quantum Materials Database"}, "values": {"lines_allowed_by_symmetry": 19, "strongest_line_cm-1": 222, "strongest_line_percent_of_area": 25, "strongest_line_efficiency_1e-9_per_cm_per_sr": 2700, "total_efficiency_1e-9_per_cm_per_sr": 11000, "lines": [{"frequency_cm-1": 73, "symmetry": "E", "area_percent_of_strongest": 12, "kinetic_energy_and_motion": "Bi 91%"}, {"frequency_cm-1": 83, "symmetry": "A1", "area_percent_of_strongest": 27, "kinetic_energy_and_motion": "Bi 95%"}, {"frequency_cm-1": 85, "symmetry": "B2", "area_percent_of_strongest": "<1", "kinetic_energy_and_motion": "Bi 80%, Zr 20%"}, {"frequency_cm-1": 86, "symmetry": "E", "area_percent_of_strongest": "<1", "kinetic_energy_and_motion": "Bi 81%, Zr 18%"}, {"frequency_cm-1": 95, "symmetry": "E", "area_percent_of_strongest": "<1", "kinetic_energy_and_motion": "Bi 79%, Zr 18%"}, {"frequency_cm-1": 156, "symmetry": "B2", "area_percent_of_strongest": "<1", "kinetic_energy_and_motion": "Zr 62%, Bi 24%"}, {"frequency_cm-1": 158, "symmetry": "E", "area_percent_of_strongest": 2, "kinetic_energy_and_motion": "Ni 52%, Zr 42%"}, {"frequency_cm-1": 160, "symmetry": "E", "area_percent_of_strongest": "<1", "kinetic_energy_and_motion": "Ni 51%, Zr 35%"}, {"frequency_cm-1": 170, "symmetry": "B1", "area_percent_of_strongest": "<1", "kinetic_energy_and_motion": "Ni 68%, Zr 32%; stretches Ni–Bi"}, {"frequency_cm-1": 185, "symmetry": "E", "area_percent_of_strongest": 5, "kinetic_energy_and_motion": "Ni 40%, Zr 31%, Bi 29%; stretches Ni–Bi"}, {"frequency_cm-1": 191, "symmetry": "B2", "area_percent_of_strongest": 1, "kinetic_energy_and_motion": "Zr 38%, Ni 36%, Bi 26%; stretches Ni–Bi"}, {"frequency_cm-1": 192, "symmetry": "B1", "area_percent_of_strongest": 43, "kinetic_energy_and_motion": "Zr 68%, Ni 32%"}, {"frequency_cm-1": 206, "symmetry": "A1", "area_percent_of_strongest": 73, "kinetic_energy_and_motion": "Ni 98%; stretches Ni–Bi"}, {"frequency_cm-1": 207, "symmetry": "E", "area_percent_of_strongest": 31, "kinetic_energy_and_motion": "Zr 48%, Ni 40%"}, {"frequency_cm-1": 208, "symmetry": "B2", "area_percent_of_strongest": 8, "kinetic_energy_and_motion": "Ni 82%, Zr 15%; stretches Ni–Bi"}, {"frequency_cm-1": 213, "symmetry": "E", "area_percent_of_strongest": 20, "kinetic_energy_and_motion": "Zr 45%, Ni 34%, Bi 20%"}, {"frequency_cm-1": 216, "symmetry": "A1", "area_percent_of_strongest": 7, "kinetic_energy_and_motion": "Ni 97%; stretches Ni–Bi"}, {"frequency_cm-1": 219, "symmetry": "B2", "area_percent_of_strongest": 67, "kinetic_energy_and_motion": "Ni 51%, Zr 44%"}, {"frequency_cm-1": 222, "symmetry": "E", "area_percent_of_strongest": 100, "kinetic_energy_and_motion": "Ni 58%, Zr 36%; stretches Ni–Bi"}], "optical_modes_by_where_symmetry_allows_them": {"Raman": "3A1 + 2B1", "Raman and infrared": "5B2 + 9E", "neither Raman nor infrared": "2A2"}, "mean_electronic_permittivity": 20.35}, "ground_state": {"method": "r²SCAN", "program": "dft", "energy_above_hull_meV_per_atom": 0, "magnetic_order": "none"}, "notes_on_the_results": {"notes": ["The line at 206 cm⁻¹ is 73% as strong as the strongest, so the calculation's error could make them change places.", "For the three strongest lines, the sites with at least 15% of the kinetic energy are: Ni (58%) and Zr1 (33%) in the E line at 222 cm⁻¹; Ni (98%) in the A1 line at 206 cm⁻¹; Ni (51%) and Zr2 (42%) in the B2 line at 219 cm⁻¹. An element's sites are numbered in the structure's order.", "With a least direct gap of only 1.08 eV in r²SCAN, the Raman strengths are rough, and in our test a gap of 1.2 eV gave ZnO the wrong strongest line. They grow fast as a gap narrows, so any error in the gap shows in them, and a laser of 2.33 eV that is near the real gap, or above it, gives other strengths, by resonance.", "Polar modes are given at their transverse frequencies, with only the Raman area that is scattered within about 15 cm⁻¹ of those. Their longitudinal and oblique waves scatter at other frequencies, up to 239 cm⁻¹, and are left out of the lines, the total and the shares.", "The remaining notes are on the crystal's structure and ground state.", "Spin–orbit coupling narrows the gap in r²SCAN little, if at all. In our tests on such compounds of Pb, Bi or Po, that gap was typically 20 to 30% narrower than HSE06's, which may itself be too wide."]}, "run_times": {"this_property": ["r²SCAN DFPT Γ-point phonons, permittivity and Born charges with their ground state (11 atoms, 5×5×5 k-mesh, further k-points of its own for the field's response): 2.0 min on 16 vCPUs (Intel Xeon).", "r²SCAN DFPT Raman tensors and χ⁽²⁾ with their ground state (11 atoms, 4×4×4 k-mesh, 6×6×6 k-mesh for the density and further k-points of its own for the field's response): 6.8 min on 16 vCPUs (Intel Xeon).", "Together these used 2.4 vCPU-hours."]}}